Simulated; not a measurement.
{"formula": "La12Co6Ni", "space_group": "Im-3", "property": "plasma frequency and Fermi velocity", "method": {"name": "r²SCAN", "program": "The DFT code and BoltzTraP2 26.3.1", "known_error": "In our tests on 28 metals, its plasma frequencies missed the measured ones by 13% in the median and were mostly too high, most of all in the magnets Fe and FeSn, at 1.7 and 2.6 times the measured."}, "notes": ["BoltzTraP2 interpolated the bands from 1245 irreducible k-points. The sums over the Fermi surface are at 300 K, without spin–orbit coupling. The plasma frequency is Drude's, unscreened. All electrons are taken to have one mean free path λ, which isn't calculated. Correlations that make electrons heavier are left out.", "These are the figures of the magnetic order that is given, and can change much with that order.", "The remaining notes are on the crystal's structure and ground state.", "r²SCAN puts the magnetic metals Cr, Fe and Co too low in energy beside many of their compounds, so one that has been made can seem unstable, most of all where that element is among its competing phases.", "r²SCAN can give a metal moments that are too large, or that the real one lacks, and can choose the wrong order."], "caution": "The crystal's structure or ground state is in some doubt; see the notes after the results.", "structure": {"cell": {"a": 10.051}, "sites": [["La", "24g", 0, 0.1893, 0.3047], ["Co", "12e", 0.1135, 0, 0.5], ["Ni", "2a", 0, 0, 0]], "relaxed_in": "r²SCAN", "starting_structure": "a guess, made by putting other elements into a known structure and scaling its cell"}, "values": {"plasma_frequency_eV": 1.99, "rms_fermi_velocity_1e5_m_per_s": 2.11, "resistivity_times_mean_free_path_1e-16_ohm_m2": 28.7, "spin_polarisation_of_current_percent": 7}, "ground_state": {"method": "r²SCAN", "program": "dft", "energy_above_hull_meV_per_atom": 130, "magnetic_order": "ferrimagnetic", "kind_of_order_is_decided_in_this_method": false}, "notes_on_the_results": {"notes": ["The mean plasma frequency is 1.46 eV for the majority spin and 1.35 eV for the minority spin, which add in squares. In these sums the two spins have 0.45 and 0.46 states per eV and atom, with root-mean-square velocities of 2.20 and 2.01 × 10⁵ m/s. With one relaxation time, the current's spin polarisation is 7%, in favour of the majority spin.", "The remaining notes are on the crystal's structure and ground state.", "The magnetic order is undecided, since the lowest states are too close to rank with confidence.", "A non-collinear magnetic order, of which none was calculated, is likely to be lower."]}, "run_times": {"this_property": ["r²SCAN single point with band energies, 13 runs (19 atoms, 6×6×6 k-mesh, spin-polarised): from 66 s (bands at 46 k-points) to 8.2 min (bands at 320 k-points) on 16 vCPUs, summing to 51 min.", "BoltzTraP2, band interpolation and Boltzmann transport, 5 runs (19 atoms): from 5 s (25 bands, 216 irreducible k-points) to 16 s (27 bands, 1,245 irreducible k-points) on 4 vCPUs (Intel Xeon), summing to 41 s.", "Together these used 14 vCPU-hours."]}}